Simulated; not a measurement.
{"formula": "SrPdCuP2", "space_group": "I-4m2", "property": "optical response and colour of a metal", "method": {"name": "r²SCAN", "program": "dft", "known_error": "In our tests on 21 metals, its reflectance near 633 nm missed the measured one by 4 percentage points in the median, but by 19 to 28 in copper, TiN and AuAl₂, and in an earlier test by 38 in VN."}, "notes": ["The spectrum is that of independent particles, without local fields or spin–orbit coupling. The free electrons' damping isn't calculated, but taken as 0.1 eV. The transitions between bands are smeared by 0.1 eV, and their lifetimes, which would smooth peaks and dips, are left out.", "A reflectance is a flat surface's at normal incidence, and the colour is that of its mirror reflection in daylight. They and ε are means over polarisations. The film is free-standing and has that mean ε, and the sunlight is AM1.5G. The sphere is far smaller than the wavelength, and a value for a range is a mean over photon energy. The dip is the lowest clear local minimum from 390 to 750 nm, and its place is only rough.", "r²SCAN puts the filled d bands of Cu too high, so any transitions from them begin too low, in a true metal by some tenths of an eV.", "The lowest plasmon is taken as the first energy at which ε₁ rises through zero with an ε₂ under 2, or under 5 if that zero is sharp. The strongest peak of energy loss can lie far higher. Over 8 eV ε₁ often grazes zero, so the plasmon can be many eV wide, and another zero could have counted. Its energy hasn't been tested against measurement."], "values": {"unscreened_plasma_energy_of_free_electrons_eV": 4.36, "least_unscreened_plasma_energy_over_polarisations_eV": 4.29, "polarisation_of_plasmon_and_onset": "none, as they are those of the mean ε", "lowest_plasmon_eV": 15.83, "interband_onset_eV": null, "reflectance_percent": {"450 nm": 37, "550 nm": 41, "633 nm": 43, "650 nm": 43}, "permittivity_at_633_nm": {"ε1": -0.2, "ε2": 16}, "dip_in_reflectance": {"wavelength_nm": 440, "reflectance_percent": 36}, "interband_ε2": {"0.5 eV": 9.6, "0.75 eV": 7.8, "1 eV": 4.9, "1.25 eV": 5.9, "1.5 eV": 14, "2 eV": 14, "3 eV": 12, "5 eV": 8.1}, "plasmonic_quality_−ε1/ε2_at_633_nm": 0.01, "colour_CIELAB": {"L*": 70, "a*": 1, "b*": 3, "C*": 4}, "sunlight_absorbed_by_an_opaque_piece_percent": 54, "daylight_through_a_10_nm_film_percent": 40, "width_of_hyperbolic_range_eV": 0.15, "absorption_of_a_small_sphere_in_water_um2_per_um3": {"400 to 700 nm": 14, "700 to 1350 nm": 10}, "mean_interband_ε2_from_800_to_2500_nm": 7.7}, "structure": {"cell": {"a": 4.167, "c": 9.861}, "sites": [["Sr", "2a", 0, 0, 0], ["Pd", "2c", 0, 0.5, 0.25], ["Cu", "2d", 0, 0.5, 0.75], ["P", "4e", 0, 0, 0.3839]], "relaxed_in": "r²SCAN", "starting_structure": "a calculated one from the Alexandria database"}, "ground_state": {"method": "r²SCAN", "program": "dft", "energy_above_hull_meV_per_atom": 6, "magnetic_order": "none"}, "notes_on_the_results": {"notes": ["The free electrons' plasma energy is 4.36 eV (4.3 across c and 4.5 along c). The mean ε₁ first rises through zero at 1.08 eV, but with an ε₂ of 6.3 that is too damped to count as a plasmon. The lowest zero that is sharp, or has little loss, is the plasmon at 15.83 eV. By axis, the lowest plasmons are: 1.28 eV across c and none under 8 eV (a zero at 0.90 eV is too damped) along c.", "Up to 8 eV, the mean ε₂ of the transitions between bands has local peaks of 20 at 1.7 eV, 12 at 3.0 eV and 7.4 at 7.0 eV. It is already over 1 at 0.3 eV, the lowest energy that is looked at, so no onset is given. A clear window, in which it stays under 1 just above the plasmon, is looked for only where the plasmon lies under 5 eV.", "At 633 nm, by axis, ε is 4.4 + 7.4i across c and −9.4 + 32i along c. Depending on the polarisation, it reflects 31% across c and 66% along c, a contrast of 36 points by the unrounded values.", "Between 0.5 and 5 eV, a small sphere of it in water absorbs with its most prominent peak at 1.20 eV, where its cross-section for each volume is 21 μm² per μm³ and ε is −2.7 + 4.2i for the polarisation that absorbs most. By 5 eV that cross-section has risen further, to 45. The sphere's plasmon needs ε₁ near −3.5 and a small ε₂.", "From 0.98 eV to 1.13 eV the crystal is hyperbolic: ε₁ is negative for one polarisation and positive for another, and in both larger in size than ε₂. The loss matters least at 1.01 eV, where ε is −9.2 + 6.9i across c and 8.5 + 6.1i along c. Its lower end is set by the positive ε₁, and just beyond it ε is 5.4 + 5.8i along c. Its upper end is set by the negative ε₁, and just beyond it ε is −4.7 + 4.9i across c."]}, "run_times": {"this_property": ["r²SCAN single point with independent-particle optics (5 atoms, 864 k-points, 36 empty bands, k·p interpolation between the k-points): 5.4 min on 4 vCPUs (AMD EPYC)."]}}